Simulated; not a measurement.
{"formula": "Bi2Te2S", "space_group": "R-3m", "property": "phonon spectrum", "method": {"name": "harmonic phonons by finite displacements in r²SCAN+rVV10", "program": "The DFT code for the forces and phonopy 4.13 for the interpolation, with our own scripts for the force constants and sums", "known_error": "In our tests of r²SCAN on insulators without moments, the highest optical frequency at Γ, without any longitudinal shift, was typically 1.3% from the measured one (91 crystals) and the entropy at 298 K 1.2% (62), with nine in ten within about 6 and 4%, but one soft polar mode was 30% too low."}, "notes": ["The force constants are from frozen waves at 4 distinct wavevectors, on a superlattice that is at least 8 Å across.", "The LO–TO splitting is from Born charges and ε∞ found by perturbation theory with r²SCAN.", "The optical frequencies at Γ are without the shift of the longitudinal modes.", "The sums over the modes are given whether or not the crystal survives to each temperature, and leave out anharmonicity and thermal expansion.", "An instability between the calculated wavevectors could be missed, as could a weak one to a uniform strain.", "The Debye temperature is that of a Debye spectrum with the same mean frequency, and can lie far from the usual one, which rests on the sound waves.", "The dispersion's lines are in the reciprocal axes of the conventional cell, and run from Γ up to the wave that doubles the primitive cell. A point with * is interpolated, which is least sure for the lowest branches, and can make a real mode imaginary. At ζ = 0 the longitudinal modes have their shift for that direction. On a superlattice under 10 Å across, a low mode with * can be off by half or more, as one was in our test of HfVGe.", "Wavevectors q are in the reciprocal axes of the conventional cell.", "The vibrations are calculated without spin–orbit coupling, which can shift them with such heavy atoms.", "The remaining notes are on the crystal's structure and ground state.", "The ground state's two gaps alone don't show whether spin–orbit coupling has inverted the bands.", "Without spin–orbit coupling, the gap in r²SCAN+rVV10 of a compound of Pb, Bi or Po can be far wider than the real one, as it is in PbTe and Bi₂Te₃.", "With spin–orbit coupling a gap in r²SCAN+rVV10 is usually too narrow, unless the bands are inverted, so it needn't be nearer the real one than the gap without."], "caution": "Some of these results are doubtful; see the notes after them.", "structure": {"cell": {"a": 4.256, "c": 30.54}, "sites": [["Bi", "6c", 0, 0, 0.3901], ["Te", "6c", 0, 0, 0.2185], ["S", "3a", 0, 0, 0]], "relaxed_in": "r²SCAN+rVV10", "starting_structure": "a measured one from the Crystallography Open Database"}, "values": {"has_imaginary_modes": false, "highest_frequency_cm-1": 231, "optical_frequencies_at_gamma_cm-1": [36, 36, 62, 80, 80, 113, 113, 149, 159, 164, 164, 203], "highest_longitudinal_frequency_at_gamma_cm-1": 228, "frequencies_at_zone_boundary_cm-1": {"q = (0, 0, 3/2)": [14, 14, 24, 35, 35, 56, 91, 91, 110, 110, 151, 160, 166, 166, 231], "q = (1/2, 0, 1/2)": [42, 44, 48, 49, 65, 77, 84, 93, 108, 114, 124, 144, 159, 163, 175], "q = (0, 1/2, 1)": [45, 46, 47, 48, 65, 77, 90, 90, 104, 116, 129, 144, 160, 163, 178]}, "dispersion_cm-1": {"(ζ, 0, 0)": {"ζ = 0": [0, 0, 0, 36, 36, 62, 80, 113, 113, 126, 149, 159, 164, 203, 208], "ζ = 3/8*": [43, 43, 44, 47, 64, 78, 94, 103, 105, 116, 129, 141, 155, 169, 182], "ζ = 3/4*": [37, 39, 42, 45, 56, 69, 103, 104, 116, 121, 139, 142, 155, 184, 199], "ζ = 9/8*": [24, 27, 34, 37, 45, 55, 93, 110, 115, 119, 147, 152, 161, 197, 208], "ζ = 3/2": [45, 46, 47, 48, 65, 77, 90, 90, 104, 116, 129, 144, 160, 163, 178]}, "(ζ, ζ, 0)": {"ζ = 0": [0, 0, 0, 36, 36, 62, 80, 113, 113, 126, 149, 159, 164, 203, 208], "ζ = 1/6*": [36, 44, 45, 46, 58, 69, 102, 107, 118, 118, 136, 138, 149, 178, 192], "ζ = 1/4*": [40, 42, 49, 53, 65, 77, 106, 107, 111, 113, 129, 130, 147, 165, 170], "ζ = 1/3*": [40, 41, 51, 51, 70, 85, 107, 109, 110, 113, 126, 126, 148, 149, 168], "ζ = 1/2": [45, 46, 47, 48, 65, 77, 90, 90, 104, 116, 129, 144, 160, 163, 178]}, "(0, 0, ζ)": {"ζ = 0": [0, 0, 0, 36, 36, 62, 80, 80, 113, 113, 151, 159, 164, 164, 228], "ζ = 3/8*": [6, 6, 8, 36, 36, 61, 82, 82, 112, 112, 151, 159, 164, 164, 229], "ζ = 3/4*": [10, 10, 16, 35, 35, 60, 85, 85, 111, 111, 151, 160, 165, 165, 230], "ζ = 9/8*": [13, 13, 21, 35, 35, 57, 89, 89, 110, 110, 151, 160, 166, 166, 231], "ζ = 3/2": [14, 14, 24, 35, 35, 56, 91, 91, 110, 110, 151, 160, 166, 166, 231]}}, "density_of_states": {"bin_width_cm-1": 20, "percent_of_modes": [1, 5, 24, 10, 5, 21, 11, 12, 8, 4, 1, 0]}, "mean_frequency_cm-1": 101, "mean_frequency_by_element_cm-1": {"Bi": 73, "Te": 98, "S": 164}, "debye_temperature_of_the_mean_frequency_K": 194, "widest_gap_cm-1": 0, "zero_point_energy_meV_per_atom": 18.8, "vibrational_free_energy_meV_per_atom": {"50 K": 17, "100 K": 9, "200 K": -22, "298 K": -65, "600 K": -240, "1000 K": -533}, "vibrational_entropy_J_per_K_mol_atoms": {"50 K": 9.4, "100 K": 21.4, "200 K": 36.9, "298 K": 46.5, "600 K": 63.7, "1000 K": 76.4}, "isochoric_heat_capacity_J_per_K_mol_atoms": {"50 K": 13.5, "100 K": 20.5, "200 K": 23.7, "298 K": 24.3, "600 K": 24.8, "1000 K": 24.9}, "isochoric_specific_heat_at_298_K_J_per_g_K": 0.173, "mean_on_site_force_constant_N_per_m": {"Bi": 84, "Te": 82, "S": 52}, "rms_displacement_along_one_axis_at_298_K_Å": {"Bi": 0.117, "Te": 0.11, "S": 0.113}, "rms_displacement_along_one_axis_at_0_K_Å": {"Bi": 0.038, "Te": 0.04, "S": 0.059}, "rms_displacement_by_axis_at_298_K_Å": {"Bi": {"c": 0.133, "perpendicular to c": 0.109}, "Te": {"c": 0.122, "perpendicular to c": 0.104}, "S": {"c": 0.116, "perpendicular to c": 0.112}}}, "ground_state": {"method": "r²SCAN+rVV10", "program": "dft", "energy_above_hull_meV_per_atom": 0, "magnetic_order": "none"}, "notes_on_the_results": {"notes": ["The zone's boundary is listed only where a wave doubles the cell. The softest mode there has 66% of its kinetic energy on Bi and 31% on Te, and moves the atoms mostly perpendicular to c. Bi moves furthest.", "The spectrum has no gap wider than 6 cm⁻¹.", "The displacements are rough, since they rest on long waves that slide layers, chains or molecules past one another.", "The remaining notes are on the crystal's structure and ground state.", "Learned potentials relaxed some other structures of this formula and put them higher, and DFT didn't calculate them, so one may still be lower."]}, "run_times": {"this_property": ["r²SCAN+rVV10 single point (5 atoms, 400 k-points): 38 s on 4 vCPUs (AMD EPYC).", "r²SCAN+rVV10 single point, 22 runs: from 21 s (5 atoms, 400 k-points) to 2.1 min (10 atoms, 200 k-points) on 16 vCPUs, summing to 26 min.", "r²SCAN DFPT permittivity and Born charges with their ground state (5 atoms, 338 k-points, 3,136-point k-mesh for the field's response in a reduced basis): 10 min on 16 vCPUs (AMD EPYC).", "phonopy, phonon spectrum and thermal properties from given force constants (5 atoms): 1 s on 4 vCPUs (AMD EPYC).", "phonopy, phonon density of states from given force constants (5 atoms): 2 s on 4 vCPUs (AMD EPYC).", "phonopy, phonon dispersion from given force constants (5 atoms): 2 s on 4 vCPUs (AMD EPYC).", "Together these used 9.7 vCPU-hours."]}}